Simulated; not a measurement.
{"formula": "SrZnCoF6", "space_group": "P-31c", "property": "refractive index and optical absorption", "method": {"name": "r²SCAN+U by independent particles, moved to HSE06's gap, without excitons, local fields, phonons or spin–orbit coupling", "program": "dft", "known_error": "We have no test on magnets, and in our tests on 54 other crystals with direct gaps over 1.2 eV, it missed the refractive index measured below the gap by 3% on average."}, "notes": ["In a magnet one shift for all transitions is crude, and those within an ion's own shell, which colour many such crystals, are missing.", "The onsets share the error of HSE06's gap. In our tests on 44 magnetic insulators of 3d metals, HSE06 missed the measured gap, mostly an edge of absorption, by 0.7 eV on average, and was usually too wide.", "The remaining notes are on the crystal's structure and ground state.", "In our tests on five chlorides and bromides, the gap in r²SCAN with a U was up to 1.5 eV too narrow. We have tested no fluoride, whose gap may be several eV too narrow.", "r²SCAN+U can choose the wrong magnetic order, or give one to a crystal that really has none."], "caution": "Some of these results are doubtful; see the notes after them.", "structure": {"cell": {"a": 5.343, "c": 10.37}, "sites": [["Sr", "2b", 0, 0, 0], ["Zn", "2c", "1/3", "2/3", 0.25], ["Co", "2d", "2/3", "1/3", 0.25], ["F", "12i", -0.0018, 0.3602, 0.6434]], "relaxed_in": "r²SCAN+U (U = 2.3 eV on Co)", "starting_structure": "a calculated one from the Alexandria database"}, "values": {"refractive_index_at_long_wavelengths": 1.47, "electronic_permittivity": 2.16, "refractive_index_at_589_nm": 1.48, "refractive_index_at_589_nm_by_polarisation": {"across c": 1.48, "along c": 1.47}, "birefringence_at_long_wavelengths": 0.013, "birefringence_at_589_nm": 0.013, "abbe_number": 82, "onset_of_direct_absorption_at_1_per_μm_eV": 6.73, "onset_above_band_gap_eV": 1.68, "onset_of_direct_absorption_at_10_per_μm_eV": 8.03, "direct_absorption_at_589_nm_per_μm": 0, "efficiency_of_an_ideal_solar_cell_0.5_μm_thick_by_direct_absorption_percent": 0.0}, "ground_state": {"method": "r²SCAN+U", "program": "dft", "energy_above_hull_meV_per_atom": 21, "magnetic_order": "ferromagnetic", "kind_of_order_is_decided_in_this_method": false}, "notes_on_the_results": {"notes": ["Every transition is moved up by 1.04 eV, which makes the least direct gap 5.07 eV, as in HSE06. The band gap in HSE06 is 5.05 eV, and without phonons nothing is absorbed between the two.", "The transition across r²SCAN+U's least direct gap, at Γ, is forbidden or nearly so: its Kane energy 2|p|²/m is under 0.01 eV. The first transition at that point whose mean Kane energy is 1 eV or more lies 2.90 eV higher.", "Direct absorption that is under 1 per μm, but can still matter in a thick piece, begins at the least direct gap of 5.07 eV.", "Some polarisation reaches 1 per μm at 6.71 eV, but from 7.00 to 7.16 eV none does, and only at 7.68 eV do they all. By axis, it is first reached at 6.71 eV across c and 7.68 eV along c. In between, the strongest absorption falls back to 0.81 per μm, at 7.02 eV.", "Up to 12 eV, the mean ε₂, smoothed, has peaks of 1.8 at 9.8 eV and 1.4 at 11.0 eV.", "A weaker band lies below the main absorption, and the onset at 1 per μm may be either's.", "The remaining notes are on the crystal's structure and ground state.", "The magnetic order is undecided, since the lowest states are too close to rank with confidence."]}, "run_times": {"this_property": ["HSE06 single point with band energies (18 atoms, 32 k-points, bands at 2 k-points, spin-polarised): 50 s on 16 vCPUs (AMD EPYC).", "r²SCAN+U single point with independent-particle optics, 2 runs (18 atoms, 196 k-points, spin-polarised): 33 s (1 k-point for the optics, 52 empty bands) and 7.1 min (75 empty bands) on 16 vCPUs (AMD EPYC).", "Together these used 2.3 vCPU-hours."]}}